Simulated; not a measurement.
{"material": "amorphous Ga₂O₃", "defect": "electrons trapped by the film itself, singly and as a closed-shell pair", "method": "These results are calculated by density functional theory, in the hybrid HSE06 unless a key names another functional. The film is modelled by 6 periodic cells, with no surface, which were chosen from 8 for a low energy and a wide gap. First the learned potential PET-MAD-S 1.6 quenched them from the melt at about 50 K/ps, with springs to keep hot anions from pairing. r²SCAN then aged each by keeping whichever of over 100 local disturbances lowered it, and r²SCAN+rVV10 relaxed it to zero stress. Plain r²SCAN then relaxed its atoms once more. Each site is one cell, with the deepest trap that was found in it at each charge. A pair can lie elsewhere than a single carrier, or switch several bonds, so U needn't be one trap's. Our plane-wave PAW DFT code relaxed each charge at fixed volume and spin, first in r²SCAN (500 eV) from distorted starts and from the neighbouring charges' structures, and then in HSE06 (450 eV) from the best of those, at the k-point (¼, ¼, ¼), with Γ too for the band edges. Spin–orbit coupling and zero-point motion are left out. Charged cells have Kumagai and Oba's correction, and vertical levels that of Gake et al., both in our own code, with the film's dielectric constants from perturbation theory in r²SCAN, at Γ in one to three of its cells.", "known_error": "In our tests, mostly on vacancies, H and main-group guests in oxides and nitrides, a site's thermodynamic level in HSE06 moved by 0.05 eV in VASP at the same structures (root mean square), by 0.2 in a cell four times as large, and by 0.2 with 60% more starts, which moved a mean of six sites by 0.1. Most hardly moved, and a few by 1 eV or more. Those starts moved HSE06's vertical levels by 0.4 eV, and formation energies in both HSE06 and r²SCAN by 0.2, apart from two sites in Si₃N₄. Where we compared them, HSE06's gaps of such cells lay from about 1.5 eV under measured ones (SiO₂ and AlN) to about 1 over (Nb₂O₅), so whether a level near an edge is in a real film's gap isn't settled.", "check_against_measurements": "In HSE06, eleven vertical levels in amorphous oxides were 0.9 eV from measured absorption, photoemission and detrapping energies (root mean square), which misses our bar of 0.6, though an absorption also has the attraction that these leave out. The error in a change was 1.2 eV, against 2.1 for predicting none. HSE06's thermodynamic levels in two silicate glasses failed against redox potentials in melts: under 80% of pairs were in order, and changes were worse than predicting none. A melt compensates each charge and these cells don't, and the errors follow the defect's charge, by about 1 eV for each unit.", "definitions": "A level is the Fermi level at which two relaxed charges are equal in energy, whatever barrier lies between them. A vertical level keeps the atoms of its first charge, and has no attraction between electron and hole. Each method's edges are its own highest filled and lowest empty levels of the same cell with nothing added. They can be tail states, and they and the film's own traps can lie on the miscoordinated atoms that a fast quench leaves. U is the level at which a charge gains an electron less that at which it loses one. A carrier counts as spread if under about half of it lies in a sphere of 15 atoms' volume. So small a cell can't hold a shallow, hydrogen-like state. A state with no unpaired electron is spin-restricted. Each method has its own state of each charge, which is the lowest that it found, except that one with a spread carrier has to be 0.7 eV lower to count. Charges that weren't tried can be lower, as the film itself can trap further carriers. A bond is any contact within 0.45 Å of the covalent radii's sum that no third atom bridges at over 80°. An atom's spin or share is that in its Voronoi cell.", "charges_tried": ["0", "−1", "−2"], "site": "4 of 6", "the_host_cells_atoms_by_number_of_bonds_in_r2scan": {"Ga": {"4": 15, "5": 23, "6": 4}, "O": {"3": 53, "4": 10}}, "structure_before_relaxing_made_from_the_r2scan_host": {"lattice_angstrom": [[10.569, -0.073, -0.268], [-0.071, 10.594, 0.08], [-0.266, 0.076, 10.57]], "positions_angstrom": {"Ga1": [5.75, 8.42, 4.75], "Ga2": [0.6, 3.63, 4.98], "Ga3": [1.84, 9.27, 3.07], "Ga4": [3.6, 7.51, 6.93], "Ga5": [6.19, 9.57, 7.2], "Ga6": [1.08, 9.78, 0.24], "Ga7": [9.38, 9.26, 2.07], "Ga8": [5.06, 2.81, 3.34], "Ga9": [3.12, 1.49, 0.92], "Ga10": [7.86, 6.61, 6.37], "Ga11": [5.91, 2.19, 6.37], "Ga12": [7.28, 0.48, 4.23], "Ga13": [10.01, 6.97, 4.43], "Ga14": [1.47, 3.83, 9.96], "Ga15": [7.93, 7.07, 0.19], "Ga16": [7.8, 3.69, 4.24], "Ga17": [5.35, 0.47, 9.79], "Ga18": [3.54, 5.74, 9.87], "Ga19": [9.54, 4.31, 1.7], "Ga20": [6.12, 4.52, 1.06], "Ga21": [9.98, 2.07, 9.99], "Ga22": [9.15, 9.82, 6.56], "Ga23": [0.94, 1.61, 7.55], "Ga24": [0.95, 8.21, 8.66], "Ga25": [3.84, 2.69, 8.31], "Ga26": [8.58, 10.05, 9.67], "Ga27": [7.16, 2.46, 9.34], "Ga28": [0.76, 6.53, 0.89], "Ga29": [4.34, 7.13, 2.34], "Ga30": [9.33, 5.62, 9.03], "Ga31": [4.71, 10.16, 2.38], "Ga32": [2.49, 4.43, 2.23], "Ga33": [7.83, 1.65, 1.48], "Ga34": [2.11, 6.01, 4.49], "Ga35": [7.45, 6.41, 3.06], "Ga36": [10.12, 1.03, 3.78], "Ga37": [4.97, 4.96, 5.73], "Ga38": [6.31, 5.44, 8.51], "Ga39": [8.95, 3.47, 7.28], "Ga40": [2.84, 1.27, 5.24], "Ga41": [1.12, 9.18, 5.79], "Ga42": [4.0, 8.6, 9.93], "O43": [0.43, -0.04, 6.88], "O44": [8.92, 7.64, 2.99], "O45": [-0.41, 0.32, 0.46], "O46": [7.54, 6.81, 8.97], "O47": [5.89, 4.25, 4.35], "O48": [6.12, 6.02, 6.78], "O49": [4.56, 4.07, 2.01], "O50": [2.29, 5.37, 0.38], "O51": [9.59, 3.0, 3.75], "O52": [5.73, 6.98, 3.63], "O53": [3.86, 1.63, 9.93], "O54": [7.19, 0.71, 10.33], "O55": [4.38, 1.34, 2.3], "O56": [2.17, 10.56, 1.52], "O57": [2.04, 2.95, 1.13], "O58": [0.43, 5.53, 5.16], "O59": [4.7, 8.76, 6.19], "O60": [2.31, 4.08, 4.12], "O61": [7.86, 4.58, 2.51], "O62": [4.3, 7.1, 0.54], "O63": [6.68, 6.37, 1.3], "O64": [6.91, 2.1, 3.29], "O65": [10.26, 9.3, 9.02], "O66": [3.53, 6.12, 5.72], "O67": [3.68, 8.76, 2.95], "O68": [2.22, 9.07, 9.74], "O69": [0.75, 8.31, 1.51], "O70": [6.37, 0.44, 5.93], "O71": [5.17, 9.58, 8.74], "O72": [8.52, 0.3, 2.54], "O73": [7.92, 9.82, 7.95], "O74": [8.43, 8.77, 0.51], "O75": [5.74, 1.76, 8.3], "O76": [0.14, 10.06, 3.44], "O77": [9.33, 5.82, 0.39], "O78": [2.75, 1.69, 7.1], "O79": [1.07, 1.89, 9.39], "O80": [8.8, 1.91, 8.52], "O81": [5.22, 4.94, 9.88], "O82": [4.89, 3.67, 7.04], "O83": [0.3, 6.75, 9.53], "O84": [6.77, 2.88, 0.52], "O85": [4.49, 2.01, 4.93], "O86": [3.97, 7.07, 8.64], "O87": [7.25, 8.35, 5.93], "O88": [0.05, 3.09, 6.8], "O89": [1.87, 8.08, 7.09], "O90": [2.86, 4.19, 8.85], "O91": [5.04, 9.78, 0.63], "O92": [2.44, 10.11, 4.85], "O93": [8.91, 0.4, 5.08], "O94": [0.57, 5.19, 2.26], "O95": [6.11, 9.78, 3.55], "O96": [9.38, 2.64, 0.97], "O97": [9.92, 8.24, 5.85], "O98": [7.6, 4.12, 8.68], "O99": [9.11, 5.48, 7.18], "O100": [8.26, 5.86, 4.7], "O101": [1.15, 1.82, 4.69], "O102": [10.25, 3.99, 9.39], "O103": [7.62, 3.04, 6.01], "O104": [1.25, 7.81, 4.33], "O105": [2.91, 6.18, 2.83]}}, "gap_in_hse06_ev": 3.67, "gap_in_r2scan_ev": 2.52, "levels": [{"charges": "0/−1", "above_valence_edge_in_hse06_ev": 5.05, "below_conduction_edge_in_hse06_ev": -1.37, "above_valence_edge_in_r2scan_ev": 4.05, "notes_on_hse06": ["Here it lies above the conduction edge, so charge −1 is at best metastable."]}, {"charges": "−1/−2", "above_valence_edge_in_hse06_ev": 3.06, "below_conduction_edge_in_hse06_ev": 0.62, "above_valence_edge_in_r2scan_ev": 2.21, "notes_on_hse06": ["Here neither charge is the lowest anywhere in the gap."]}, {"charges": "0/−2", "above_valence_edge_in_hse06_ev": 4.05, "below_conduction_edge_in_hse06_ev": -0.38, "above_valence_edge_in_r2scan_ev": 3.13, "notes_on_hse06": ["Here it lies above the conduction edge, so charge −2 is at best metastable."]}], "vertical_levels": [{"from_charge": "−1", "to_charge": "0", "above_valence_edge_in_hse06_ev": 2.41, "below_conduction_edge_in_hse06_ev": 1.26}, {"from_charge": "−1", "to_charge": "−2", "above_valence_edge_in_hse06_ev": 4.66, "below_conduction_edge_in_hse06_ev": -0.98, "notes_on_hse06": ["Here it lies within the conduction band."]}, {"from_charge": "−2", "to_charge": "−1", "above_valence_edge_in_hse06_ev": 1.44, "below_conduction_edge_in_hse06_ev": 2.23}], "u_by_charge_in_hse06_ev": {"−1": -1.99}, "states_in_hse06": [{"charge": "0", "unpaired_electrons": 0, "lowest_of_the_charges_tried_at_fermi_levels": "throughout the gap", "unpaired_electrons_tried_in_either_method": [0], "starts": {"HSE06": 1, "r²SCAN": 2}, "largest_force_ev_per_angstrom": 0.035}, {"charge": "−1", "unpaired_electrons": 1, "carriers": "bound", "correction_included_in_hse06_ev": 0.12, "atoms_with_most_spin": [{"atom": "Ga20", "spin": 0.38, "bonds": "O at 1.84, O at 1.89, O at 1.91 Å"}, {"atom": "O49", "spin": 0.11, "bonds": "Ga at 1.87, Ga at 1.91, Ga at 1.96 Å"}, {"atom": "O63", "spin": 0.11, "bonds": "Ga at 1.83, Ga at 1.91, Ga at 2.04 Å"}], "other_minima": [{"uncorrected_energy_over_this_in_hse06_ev": -0.62, "unpaired_electrons": 1, "carriers": "some spread over the cell"}], "unpaired_electrons_tried_in_either_method": [1], "starts": {"HSE06": 7, "r²SCAN": 12}, "largest_force_ev_per_angstrom": 0.012, "relaxed_positions_of_atoms_that_moved_over_0.15_angstrom": {"Ga1": [5.24, 8.45, 4.49], "Ga8": [5.07, 2.64, 3.37], "Ga14": [1.55, 3.68, 9.92], "Ga15": [7.71, 7.25, 0.18], "Ga19": [9.45, 4.53, 1.43], "Ga20": [5.77, 4.4, 1.11], "Ga28": [1.5, 6.58, 1.06], "Ga29": [4.6, 6.87, 2.18], "Ga30": [9.7, 5.75, 9.16], "Ga31": [4.85, 10.0, 2.23], "Ga32": [2.4, 4.22, 2.22], "Ga38": [6.31, 5.58, 8.59], "O46": [6.97, 7.22, 9.02], "O49": [4.27, 3.66, 2.03], "O50": [2.5, 5.07, 0.39], "O52": [5.66, 6.79, 3.88], "O55": [4.56, 1.16, 2.25], "O56": [2.34, 10.48, 1.57], "O57": [1.89, 2.73, 1.11], "O61": [7.98, 4.76, 2.57], "O62": [3.93, 7.16, 0.46], "O63": [6.54, 7.01, 1.56], "O65": [10.26, 9.16, 9.14], "O67": [3.91, 8.6, 3.02], "O68": [2.28, 9.3, 9.64], "O69": [1.06, 8.3, 1.54], "O71": [5.09, 9.67, 8.61], "O73": [7.96, 10.01, 8.02], "O77": [8.97, 5.85, 0.15], "O80": [8.78, 2.06, 8.59], "O82": [4.84, 3.63, 6.88], "O83": [0.72, 6.75, 9.68], "O87": [7.41, 8.46, 6.11], "O91": [5.16, 9.66, 0.51], "O94": [0.56, 5.23, 2.05], "O99": [9.11, 5.69, 7.42], "O100": [8.29, 5.95, 4.82], "O105": [2.9, 6.14, 2.66]}}, {"charge": "−2", "unpaired_electrons": 0, "carriers": "bound", "correction_included_in_hse06_ev": 0.48, "shortest_new_or_shortened_unbridged_contacts_between_the_films_cations": ["Ga20–Ga29 at 2.44 Å"], "trapped_pairs": [{"what": "a pair of electrons", "mainly_on": [{"atom": "Ga20", "share": 0.28, "bonds": "O at 1.84, O at 1.94, O at 2.06, Ga at 2.44 Å"}, {"atom": "Ga29", "share": 0.17, "bonds": "O at 1.95, O at 1.98, O at 2.00, O at 2.24, Ga at 2.44 Å"}, {"atom": "O63", "share": 0.11, "bonds": "Ga at 1.81, Ga at 1.87, Ga at 2.00 Å"}]}], "unpaired_electrons_tried_in_either_method": [0], "starts": {"HSE06": 1, "r²SCAN": 45}, "largest_force_ev_per_angstrom": 0.018, "relaxed_positions_of_atoms_that_moved_over_0.15_angstrom": {"Ga1": [5.14, 8.41, 4.42], "Ga3": [1.97, 9.17, 3.15], "Ga4": [3.54, 7.44, 6.77], "Ga5": [6.16, 9.72, 7.12], "Ga6": [1.39, 9.79, 0.37], "Ga8": [5.08, 2.56, 3.26], "Ga9": [3.35, 1.69, 1.02], "Ga10": [7.63, 6.97, 6.44], "Ga11": [6.25, 2.35, 6.56], "Ga14": [1.32, 4.02, 9.26], "Ga15": [7.54, 7.43, 0.36], "Ga18": [3.52, 5.62, 9.59], "Ga19": [9.38, 4.67, 1.46], "Ga20": [5.57, 4.4, 1.02], "Ga21": [10.38, 2.07, 10.5], "Ga24": [1.23, 8.4, 8.74], "Ga25": [3.92, 2.72, 8.17], "Ga26": [8.81, 10.23, 9.7], "Ga27": [7.25, 2.64, 9.55], "Ga28": [1.8, 6.63, 1.0], "Ga29": [4.75, 6.46, 2.05], "Ga30": [9.59, 6.17, 9.25], "Ga31": [4.72, 9.95, 2.13], "Ga32": [2.16, 4.13, 2.11], "Ga34": [2.07, 5.91, 4.34], "Ga35": [7.44, 6.57, 3.31], "Ga37": [5.1, 5.06, 5.57], "Ga38": [6.47, 5.7, 8.66], "Ga39": [9.08, 3.41, 7.59], "Ga42": [4.27, 8.44, 9.76], "O45": [-0.14, 0.31, 0.63], "O46": [6.12, 7.31, 9.57], "O47": [5.91, 4.04, 4.26], "O49": [4.01, 3.38, 1.89], "O50": [2.41, 4.85, 0.13], "O52": [5.66, 6.66, 4.08], "O54": [7.19, 0.84, 10.45], "O55": [4.98, 1.15, 1.9], "O56": [2.61, 10.55, 1.65], "O57": [1.63, 2.53, 1.26], "O60": [2.06, 4.03, 3.99], "O61": [8.07, 4.87, 2.75], "O62": [3.8, 7.01, 0.43], "O63": [6.53, 7.34, 1.86], "O65": [10.48, 9.4, 9.16], "O66": [3.47, 6.02, 5.59], "O67": [3.85, 8.54, 3.01], "O68": [2.49, 9.3, 9.71], "O69": [1.2, 8.32, 1.57], "O70": [6.35, 0.64, 5.93], "O71": [5.08, 9.79, 8.56], "O73": [7.99, 10.05, 8.06], "O74": [8.67, 8.86, 0.47], "O75": [5.88, 1.94, 8.39], "O77": [8.77, 5.95, 0.2], "O79": [1.04, 2.17, 9.28], "O80": [8.97, 2.04, 8.92], "O81": [5.13, 4.74, 9.67], "O82": [4.87, 3.54, 6.7], "O83": [0.72, 6.92, 9.76], "O84": [6.8, 3.08, 0.68], "O85": [4.31, 1.69, 4.58], "O86": [3.74, 7.07, 8.51], "O87": [7.31, 8.72, 6.02], "O90": [2.84, 4.27, 8.31], "O91": [5.28, 9.55, 0.46], "O94": [0.55, 5.28, 1.84], "O96": [9.33, 2.86, 0.96], "O99": [8.34, 6.75, 8.09], "O100": [8.3, 6.12, 4.99], "O101": [1.08, 1.74, 4.81], "O102": [10.2, 4.53, 8.7], "O103": [7.84, 3.2, 6.09], "O105": [2.89, 6.01, 2.58]}}]}